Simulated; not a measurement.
{"formula": "Li6MgCl8", "space_group": "Fm-3m", "property": "lattice thermal conductivity", "of": {"temperature_K": 600}, "method": {"name": "the phonons' Boltzmann equation with three-phonon, four-phonon and isotope scattering, and wave-like tunnelling between branches, on forces from r²SCAN", "program": "The DFT code, phono3py 4.13 and FourPhonon 1.3, with our own scripts for the force constants", "known_error": "In our tests near 300 K, some in PBEsol, crystals that were too anharmonic for this method or had imaginary modes came out at 0.3 to 4 times the measured value."}, "notes": ["The crystal is taken as perfectly ordered, and any mixing of its elements on one kind of site, as in a solid solution, would usually lower the conductivity, and greatly if their masses differ widely.", "An element's sites are numbered in the order in which the structure lists them.", "Wavevectors q are in the reciprocal axes of the conventional cell.", "The remaining notes are on the crystal's structure and ground state.", "The gap of a halide in r²SCAN is typically 25 to 35% too narrow, by our tests."], "caution": "Some of these results are doubtful; see the notes after them.", "values": {"conductivity_W_per_m_K": null}, "structure": {"cell": {"a": 10.269}, "sites": [["Li", "24d", 0, 0.25, 0.25], ["Mg", "4a", 0, 0, 0], ["Cl", "8c", 0.25, 0.25, 0.25], ["Cl", "24e", 0.2422, 0, 0]], "relaxed_in": "r²SCAN", "starting_structure": "a calculated one, made by putting other elements into a structure from the Materials Project or the Crystallography Open Database and relaxing it with the learned potential PET-OMat"}, "ground_state": {"method": "r²SCAN", "program": "dft", "energy_above_hull_meV_per_atom": 0, "magnetic_order": "none"}, "notes_on_the_results": {"notes": ["The conductivity isn't settled, since in displacements as large as thermal motion's at 600 K the cubic forces are 31.3% of the harmonic ones, and we trust force constants of the lattice at rest only up to 30%. The fitted force constants give no imaginary phonon.", "Its phonons' widths are on average 43.3% of their frequencies, counting none as over 100%, where we trust this perturbation theory only up to 8%. Without four-phonon scattering, whose calculated rates are unsure once they are so high, the mean width would be 12.6%. The solution itself came to 0.83 W/(m K), as a mean over directions. That and the figures below may be far off, and count as no values. In our tests, crystals that were too anharmonic mostly came out at 0.4 to 0.9 times their measured conductivities, but CuI at 4 times. The force constants were fitted to the forces in 42 randomly displaced supercells, with Born charges found by perturbation theory with r²SCAN.", "The heat capacity is 2.25 MJ/(m³ K). In displacements as large as classical thermal motion's, the cubic forces are 31% of the harmonic ones. The strongest bonds set that figure, which says little of a loosely held atom. Over all the modes, most of which carry little heat, the phonons' widths are on average 43.3% of their frequencies, and would be 12.6% without four-phonon scattering. Four-phonon collisions make 23% of the scattering of those that carry the heat.", "Half of the heat is carried by phonons below 58 cm⁻¹, and nine tenths below 160, in a spectrum that reaches 399. Half is carried by free paths of over 2.9 nm, in modes that hold 0.90% of the heat capacity. Half is carried by phonons that are faster than 2.9 km/s, and half by those that live longer than 0.98 ps. These medians follow whichever modes still carry the heat, so more scattering can raise them.", "By frequency, in steps of 50 cm⁻¹ from zero, the shares of the heat are 36, 42, 10, 4, 1, 3 and 2%, with 3% above 350. By branch, counted from the lowest at each wavevector, the first 6 carry 18, 33, 26, 2, 1 and 1%, and the other 39 together 19%.", "These are the 8 modes with the largest shares of the heat on this mesh of 729 wavevectors, each with its number of equivalent wavevectors, its frequency, speed and lifetime, and their joint share: branch 3 at q = (1/9, 1/9, 1/9), ×8, 33 cm⁻¹, 5.2 km/s, 4.3 ps, 9.3%; branch 2 at q = (2/9, 2/9, 0), ×12, 33 cm⁻¹, 3.3 km/s, 4.1 ps, 4.0%; branch 2 at q = (2/9, 0, 0), ×6, 23 cm⁻¹, 3.2 km/s, 6.7 ps, 3.8%; branch 1 at q = (2/9, 0, 0), ×6, 23 cm⁻¹, 3.2 km/s, 6.7 ps, 3.8%; branch 2 at q = (4/9, 2/9, 0), ×24, 52 cm⁻¹, 3.1 km/s, 2.7 ps, 3.7%; branch 3 at q = (1/3, 1/9, 1/9), ×24, 59 cm⁻¹, 4.6 km/s, 1.00 ps, 3.5%; branch 3 at q = (2/9, 2/9, 0), ×12, 52 cm⁻¹, 4.7 km/s, 1.6 ps, 3.2%; branch 2 at q = (5/9, 1/3, 1/9), ×48, 66 cm⁻¹, 2.9 km/s, 0.99 ps, 2.4%. The modes nearest Γ also stand for the longer waves that the mesh misses, so their shares, and those of the lowest frequencies, depend on the mesh. The four-phonon rates are sampled at random, so the lifetime and share of a mode that is scattered mostly that way can be far off.", "It would be 20% higher without four-phonon scattering, the same with one isotope of each element, and the same by relaxation times, which treat every collision as resisting the flow. Tunnelling between modes gives 53% of it, or 0.44 W/(m K), which is left out of the shares of the heat above. Our own correction for the longest sound waves, which phono3py's mesh samples poorly, gives 5% of the conductivity. In grains of 100 nm, whose walls scatter every phonon, it is 0.80 W/(m K), or 96% as much. That includes 0.44 W/(m K) of tunnelling, which was calculated again with the walls' scattering added to the modes' widths. Of the heat in those grains, tunnelling aside, half is carried below 63 cm⁻¹ and nine tenths below 173, and the lowest three branches carry 76%. Tunnelling isn't calculated again for the mean values without four-phonon scattering and with one isotope of each element, but is held at 0.44 W/(m K).", "By the fitted force constants, the lowest optical mode at Γ is 110 cm⁻¹, with 100% of its kinetic energy on Cl (100% on Cl2); and the lowest mode of the waves that double the cell, at L, is 64 cm⁻¹, moving the atoms mostly across the wavevector, with 83% of its kinetic energy on Cl (66% on Cl2 and 17% on Cl1) and 11% on Mg. A mode can be low because its atoms are heavy, so these shares needn't show which atom is held most loosely.", "At 600 K its phonons are strongly damped. Heat then also shifts their frequencies, which is left out, and can change the value by a third or more.", "A separate calculation of its harmonic spectrum, by frozen waves, found no imaginary mode at its own wavevectors."]}, "run_times": {"this_property": ["Drawing of randomly displaced supercells: 1 s on 4 vCPUs (Intel Xeon).", "r²SCAN single point, 28 runs: from 14 s (60 atoms, 2 k-points) to 28 s (75 atoms, 2 k-points) on 4 vCPUs (Intel Xeon), summing to 9.5 min.", "r²SCAN single point, 18 runs: from 3 s (60 atoms, 4 k-points) to 23 s (75 atoms, 4 k-points) on 16 vCPUs, summing to 3.2 min.", "r²SCAN DFPT permittivity and Born charges with their ground state (15 atoms, 4×4×4 k-mesh, further k-points of its own for the field's response): 5 s on 16 vCPUs (AMD EPYC).", "phono3py and FourPhonon, phonon Boltzmann transport with three-phonon scattering and randomly sampled four-phonon processes, after a fit of force constants to given forces (15 atoms, 729 three-phonon q-points): 2.0 min on 16 vCPUs (AMD EPYC).", "Together these used 2.1 vCPU-hours."]}}